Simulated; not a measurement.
{"formula": "Cs3TaCl7", "space_group": "P4/mbm", "property": "magnetic ground state among collinear orders", "method": {"name": "r²SCAN+rVV10", "program": "dft", "known_error": "On insulators without a U in our tests, it told rightly whether a magnet has a net moment or is an antiferromagnet in 124 of 135, missed measured ordered moments by 0.4 μB on average, and gave an order to 9 of 22 that really have none. Its competing phases and elements may have used any of our builds. Put on one zero, their energies agreed within 0.13 meV per atom in nine of ten, but about one magnetic run in fifty ended in another state."}, "notes": ["The moments are spins alone, and a site's is that within a sphere whose radius is about 0.4 of its atom's shortest bond. That holds only a third to three quarters of a 4d or 5d ion's spin.", "The values with spin–orbit coupling rest on a further run, with no atom moved and the spins started along c. All the others leave it out.", "Without a U, the gap in r²SCAN+rVV10 of a compound with moments on an open d shell can be several times too narrow.", "The magnetic orders were compared without spin–orbit coupling, which is strong on Ta, and can change which is lowest."], "caution": "Some of these results are doubtful; see the notes after them.", "structure": {"cell": {"a": 10.021, "c": 7.133}, "sites": [["Cs", "2a", 0, 0, 0], ["Cs", "4h", 0.1775, 0.6775, 0.5], ["Ta", "2d", 0, 0.5, 0], ["Cl", "2b", 0, 0, 0.5], ["Cl", "4g", 0.1708, 0.6708, 0], ["Cl", "8k", 0.3801, 0.8801, 0.2375]], "relaxed_in": "r²SCAN+rVV10", "starting_structure": "a calculated one from the Alexandria database"}, "values": {"magnetic_order": "ferromagnetic", "kind_of_order_is_decided_in_this_method": false, "net_moment_μB_per_formula_unit": 1.0, "magnetisation_T": 0.033, "site_moments_μB": {"Ta": 0.54}, "with_spin_orbit": {"sizes_of_spin_moments_μB": {"Ta": 0.51}, "net_spin_moment_μB_per_formula_unit": 0.95}, "without_it_on_the_same_k_points": {"sizes_of_spin_moments_μB": {"Ta": 0.54}, "net_spin_moment_μB_per_formula_unit": 1.0}, "list_of_orders": [{"order": "spins opposed in none of the Ta–Ta pairs at 7.09 Å and all at 7.13 Å", "energy_meV_per_magnetic_atom": -0.3}, {"order": "spins opposed in half of the Ta–Ta pairs at 7.09 Å and all at 7.13 Å", "energy_meV_per_magnetic_atom": -0.3}, {"order": "spins opposed in all of the Ta–Ta pairs at 7.09 Å and all at 7.13 Å", "energy_meV_per_magnetic_atom": -0.2}, {"order": "parallel spins", "energy_meV_per_magnetic_atom": 0}]}, "ground_state": {"method": "r²SCAN+rVV10", "program": "dft", "energy_above_hull_meV_per_atom": 36}, "notes_on_the_results": {"notes": ["By their coarse meshes of k-points, the list's energies can be several meV off.", "The magnetic order is undecided, since the lowest states are too close to rank with confidence. One of them has opposed spins and no net moment, and the values are for another. The spins lie 7.1 Å or more apart and hardly couple, so they would be paramagnetic at all but the lowest temperatures.", "No state is clearly lower than this one, of those found from seven collinear starts. The list's distances and energies, per Ta, are from rougher runs with fewer k-points, on the structure relaxed from parallel spins. With the full k-points, and relaxed only where that promised a gain, the best other state lies 0.3 meV per Ta lower. That is so slight that parallel spins are shown by convention. The gap depends on the order: in r²SCAN+rVV10 and on the same k-points, another state, with opposed spins and no net moment, has a gap that is 0.13 eV wider. The list leaves out further states, from 0.0 up."]}}